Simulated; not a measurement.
{"formula": "C20H18CdN8O10", "space_group": "P-1", "property": "band gap", "method": {"name": "HSE06, without phonons or spin–orbit coupling, but for the values that name the coupling", "program": "dft", "known_error": ""}, "notes": ["Coordinates of k are in the reciprocal axes of the conventional cell."], "values": {"band_gap_eV": 2.46, "gap_type": "indirect", "valence_top_at": "zone-boundary point k = (0.5, 0.5, 0.5)", "conduction_bottom_at": "zone-boundary point k = (0, 0, 0.5)", "least_direct_gap_eV": 2.52, "least_direct_gap_at": "Γ", "band_gap_with_spin_orbit_eV": 2.46}, "structure": {"cell": {"a": 6.928, "b": 8.047, "c": 11.098, "alpha": 82.52, "beta": 73.49, "gamma": 88.02}, "sites": [["Cd", "1a", 0, 0, 0], ["C", "2i", 0.1308, 0.6481, 0.5851], ["C", "2i", 0.1891, 0.1976, 0.5875], ["C", "2i", 0.2197, 0.8109, 0.7363], ["C", "2i", 0.2727, 0.7472, 0.621], ["C", "2i", 0.3265, 0.5596, 0.0824], ["C", "2i", 0.3315, 0.0878, 0.3896], ["C", "2i", 0.3588, 0.1785, 0.4838], ["C", "2i", 0.4019, 0.3829, 0.1022], ["C", "2i", 0.4246, 0.6534, 0.4265], ["C", "2i", 0.4564, 0.751, 0.5273], ["O", "2i", 0.0449, 0.3856, 0.357], ["O", "2i", 0.1577, 0.255, 0.9064], ["O", "2i", 0.2785, 0.9651, 0.0711], ["O", "2i", 0.4534, 0.3724, 0.672], ["O", "2i", 0.4922, 0.6715, 0.0175], ["N", "2i", 0.0465, 0.2126, 0.6707], ["N", "2i", 0.1689, 0.8596, 0.8342], ["N", "2i", 0.2314, 0.5952, 0.4697], ["N", "2i", 0.3139, 0.0116, 0.3117], ["H", "2i", 0.1653, 0.5251, 0.4205], ["H", "2i", 0.1787, 0.2764, 0.8157], ["H", "2i", 0.2189, 0.5663, 0.0261], ["H", "2i", 0.2721, 0.9628, 0.1604], ["H", "2i", 0.2891, 0.2717, 0.9189], ["H", "2i", 0.2541, 0.6051, 0.1728], ["H", "2i", 0.277, 0.2964, 0.1462], ["H", "2i", 0.3719, 0.8766, 0.039], ["H", "2i", 0.4961, 0.6234, 0.8377]], "relaxed_in": "r²SCAN+rVV10", "starting_structure": "a measured one from the Crystallography Open Database"}, "ground_state": {"method": "r²SCAN+rVV10", "program": "dft", "energy_above_hull_meV_per_atom": 275, "band_gap_eV": 1.78, "magnetic_order": "none"}, "notes_on_the_results": {"notes": ["Spin–orbit coupling doesn't change the gap in r²SCAN on this structure, and so is taken not to change HSE06's.", "The remaining notes are on the crystal's structure and ground state.", "Its volume ends 6% smaller than in the measured structure from which it began. The calculation leaves out thermal and zero-point expansion."]}, "run_times": {"this_property": ["HSE06 single point with band energies (57 atoms, 18 k-points, bands at 6 k-points): 50 s on 32 vCPUs (Intel Xeon).", "r²SCAN single point, 2 runs (57 atoms): 10 s (18 k-points) and 17 s (72 k-points) on 16 vCPUs.", "r²SCAN single point with band energies, 2 runs (57 atoms, 18 k-points): 11 s (bands at 22 k-points) and 19 s (bands at 54 k-points) on 16 vCPUs (AMD EPYC).", "r²SCAN+SOC single point with band energies (57 atoms, 18 k-points, with a search for the band edges over many further k-points): 56 s on 16 vCPUs (Intel Xeon).", "Together these used 57 vCPU-minutes.", "Of these, the runs added for a study of the band edges with spin–orbit coupling (methods run: r²SCAN, r²SCAN+SOC) used 30 vCPU-minutes.", "A calculation may also rest on runs that weren't added for it."]}}